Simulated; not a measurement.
{"formula": "ZrAsO4", "space_group": "Cm", "property": "large polarons", "method": {"name": "r²SCAN, by Fröhlich's model and Feynman's solution of it, from the band masses, the Born charges and the vibrations at Γ", "program": "dft", "known_error": "In our tests on six simple semiconductors and halides, the electrons' coupling lay within 20% of the value that follows from measurements in five (listed by Devreese, arXiv:cond-mat/0004497) and was half of it in CuCl (whose measured phonon we took from memory), and holes, edges of d or f bands and compounds of Pb, Bi or Po weren't tested."}, "notes": ["Spin–orbit coupling is left out. Where an edge is made of the levels of As, other than s levels, it can change that carrier's mass severalfold, and the other values change with the mass.", "Masses are in electron masses, at the polar phonons' energy from each band edge, and α is the Fröhlich coupling. The model leaves out short-range forces, which can trap a carrier whatever its α.", "Here k is in the reciprocal vectors of the cell that is given.", "The remaining notes are on the crystal's structure and ground state.", "The gap in r²SCAN is typically 20 to 30% too narrow, by our tests."], "values": {"electron_frohlich_coupling": 2.98, "electron_polaron_binding_meV": 225, "electron_polaron_mass_m_e": 2.7, "hole_frohlich_coupling": 5.18, "hole_polaron_binding_meV": 405, "hole_polaron_mass_m_e": null, "mean_longitudinal_polar_phonon_meV": 72}, "structure": {"cell": {"a": 8.721, "b": 6.669, "c": 6.525, "beta": 109.68}, "sites": [["Zr", "2a", 0, 0, 0], ["Zr", "2a", 0.4659, 0, 0.1937], ["As", "2a", 0.5447, 0, 0.7677], ["As", "2a", 0.9133, 0, 0.4271], ["O", "2a", 0.0278, 0, 0.689], ["O", "2a", 0.238, 0, 0.1572], ["O", "2a", 0.7157, 0, 0.3925], ["O", "2a", 0.7508, 0, 0.8863], ["O", "4b", 0.4712, 0.3129, 0.2909], ["O", "4b", 0.4924, 0.1815, 0.9395]], "relaxed_in": "r²SCAN", "starting_structure": "a calculated one from the Open Quantum Materials Database"}, "ground_state": {"method": "r²SCAN", "program": "dft", "energy_above_hull_meV_per_atom": 45, "magnetic_order": "none"}, "notes_on_the_results": {"notes": ["ε∞ is 3.69 and ε₀ is 11.6, and 1/ε∞ − 1/ε₀, as a mean over directions, is 0.185. The longitudinal polar modes that screen most lie between 33 and 119 meV. One mean stands for them only roughly.", "Electrons, at a point near k = (0.68, 0, −0.18): the conductivity mass is 1.3, and α uses ⟨√m⟩² = 1.3. Summed over the polar modes, α is 2.98, and with a mean phonon of 72 meV the length √(ħ/2mω) is 6.3 Å. The polaron is bound by 225 meV, and its mass is 2.7. With the band's anisotropy, the coupling adds to the polaron's mass, to first order, as α = 3.54 would in a round band. By direction and band, the masses run from about 0.79 to 7.1 or more, so one mass stands for them only roughly. The band is no ellipsoid, and by a rough estimate its warping could change the polaron's mass by a tenth to a fifth. Another valley at a point near k = (0, 0.36, 0), 0.13 eV further from the gap, is left out.", "Holes, at a point near k = (0, 0.37, 0.5): the conductivity mass is 4.2, and α uses ⟨√m⟩² = 3.9. Summed over the polar modes, α is 5.18, and with a mean phonon of 72 meV the length √(ħ/2mω) is 3.7 Å. The polaron is bound by 405 meV, and its mass is 21. With the band's anisotropy, the coupling adds to the polaron's mass, to first order, as α = 5.85 would in a round band. By direction and band, the masses run from about 1.9 to 7.6 or more, so one mass stands for them only roughly. The polaron's mass counts as no value, since at so strong a coupling it rises steeply with any error in α, and the carrier may trap itself.", "Each band within 0.12 eV of an edge is calculated out to 0.4 Å⁻¹ from it, and interpolated smoothly between the calculated directions. The conductivity mass is from the carriers' mean squared speed in those bands, by Boltzmann's weights. Their kT is set to two fifths of the phonons' energy, so that a parabolic band's current would be carried at that energy.", "For the coupling and the range of masses, a band is taken as a parabola in each direction, which understates α and the polaron's mass where it flattens further out. Where it doesn't reach the phonons' energy, the parabola is fitted where it comes nearest to that, and is rough. In the coupling, a split-off band counts by its Boltzmann factor at 300 K, or is left out if it's over 0.04 eV away and flat in some direction. A polaron's mass is the conductivity mass times the factor that Feynman's whole solution gives for the ellipsoid that best fits its band."]}, "run_times": {"this_property": ["r²SCAN DFPT Γ-point phonons, permittivity and Born charges with their ground state (12 atoms, 48 k-points, further k-points of its own for the field's response): 27 s on 16 vCPUs (AMD EPYC).", "r²SCAN single point with band energies, 2 runs (12 atoms, 48 k-points, bands at 197 k-points): 10 s each on 16 vCPUs (AMD EPYC).", "r²SCAN single point with band energies, 5 runs (12 atoms, 48 k-points): from 14 s to 19 s (both of those: bands at 1 k-point) on 4 vCPUs (Intel Xeon), summing to 82 s.", "r²SCAN single point with band energies (12 atoms, 48 k-points, bands at 197 k-points): 39 s on 4 vCPUs (Intel Xeon).", "Together these used 21 vCPU-minutes."]}}